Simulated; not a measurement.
{"formula": "Nb2P4O15", "space_group": "P2_1", "property": "point defect", "of": {"defect": "Ta on Nb's site", "site": ["Nb", "2a", 0.1961, 0, 0.4017]}, "method": {"name": "r²SCAN supercell at one k-point, searched from several starting structures in PBEsol, relaxed in VASP, given its energies by single points in our DFT code, corrected for its size, and set against HSE06's band edges", "program": "VASP 6.6.1 for the supercells' structures, with our DFT code for their energies, our DFT code for the band edges and the permittivity, and pydefect 0.10.1 for the correction", "known_error": "Twenty-nine levels of Ti to Cu, nearly all in tetrahedral semiconductors, were 0.2 eV from measured ones on average, but both in gaps of over 3.5 eV were 0.8 too high; formation energies were 0.5 eV off for Schottky and Frenkel pairs, nearly all in halides, and a like calculation of neutral oxygen vacancies was 0.8 eV off; those tests had no 4d or 5d guest. All those tests but the oxygen vacancies' had VASP's energies for the supercells, and not our DFT code's. The cells weren't relaxed again in our DFT code, which would usually change the energies only slightly."}, "notes": ["O₂ is taken as no richer than at 1000 K and 1 bar, and all else is at 0 K.", "An electron that might trap itself beside it wasn't sought. This Ta has no valence electron left to give once the defect's charge is 0, so at +2 the further holes are on the host's atoms. Only the nearest neighbours are listed, so longer bonds may be left out. In such a compound of Nb, HSE06's gap may be too wide as well as too narrow, and the levels' depths err with it. The edges' error also passes into the formation energies of charged states, and of those with a shallow or localised carrier.", "Spin–orbit coupling is left out, though it is strong in the 5d shell of Ta, so any level or spin that involves that shell is less sure.", "The remaining notes are on the crystal's structure and ground state.", "In a wide-gap oxide of Ti, V, Nb, Ta, Mo or W, the gap in r²SCAN is typically 0 to 15% below the measured edge of absorption, by our tests."], "caution": "Some of these results are doubtful; see the notes after them.", "values": {"host_band_gap_eV": 5.34, "stable_charges": [0], "further_charges_may_be_stable": true, "transition_levels": [], "formation_energy_with_fermi_level_at_valence_band_top_eV": {"0": 0.22}, "formation_energy_with_fermi_level_in_mid_gap_eV": 0.22, "growth_for_these_energies": {"favours_the_defect": "most", "chemical_potentials_from_elements_at_0_K_eV": {"Ta": -6.2, "Nb": -5.5}, "in_equilibrium_with": ["the phases into which the crystal would decompose, in its place", "solid P₂O₅ from the Materials Project", "solid Nb₅O₂(PO₄)₇", "solid TaO(PO₄) from the Materials Project"]}}, "structure": {"cell": {"a": 8.435, "b": 6.649, "c": 10.951, "beta": 105.79}, "sites": [["Nb", "2a", 0.1961, 0, 0.4017], ["Nb", "2a", 0.2158, 0.9766, 0.8975], ["P", "2a", 0.1732, 0.6731, 0.1432], ["P", "2a", 0.1901, 0.2971, 0.6577], ["P", "2a", 0.413, 0.6149, 0.6113], ["P", "2a", 0.4163, 0.3512, 0.1456], ["O", "2a", 0.0153, 0.5566, 0.094], ["O", "2a", 0.0355, 0.4152, 0.5983], ["O", "2a", 0.1606, 0.2149, 0.3159], ["O", "2a", 0.1707, 0.809, 0.7769], ["O", "2a", 0.1735, 0.809, 0.2534], ["O", "2a", 0.1993, 0.2271, 0.7909], ["O", "2a", 0.2193, 0.1273, 0.5739], ["O", "2a", 0.2218, 0.7826, 0.0376], ["O", "2a", 0.2815, 0.7108, 0.5113], ["O", "2a", 0.3089, 0.1986, 0.0661], ["O", "2a", 0.319, 0.5193, 0.1975], ["O", "2a", 0.3451, 0.4425, 0.6823], ["O", "2a", 0.4463, 0.0215, 0.4294], ["O", "2a", 0.464, 0.957, 0.9143], ["O", "2a", 0.4818, 0.7692, 0.7213]], "relaxed_in": "r²SCAN", "starting_structure": "a calculated one from the Materials Project"}, "ground_state": {"method": "r²SCAN", "program": "our DFT code", "energy_above_hull_meV_per_atom": 15, "magnetic_order": "none"}, "notes_on_the_results": {"notes": ["Charges from +4 to −2 were calculated, in a supercell of 84 atoms whose images lie 10.7 Å apart. There, at one mean-value k-point, away from Γ, VASP relaxed 24 defect structures with PBEsol, and then, with r²SCAN, the best at each charge that the defect held. A relaxation stops, often at its first step in the second functional, once it is predicted to gain under 4 meV more in the first or 8 meV in the second, and that gain is counted. One that runs out of steps may have up to 50 meV left. The size correction (after Kumagai and Oba) uses a static permittivity of 6.6 to 8.3 by axis. Of three sites it is on the one that is lowest at a charge of 0, by 0.00 and 0.00 eV in PBEsol. Its other charges were started only there, and on another site its levels may differ. Of the four sites that Nb has, only three were calculated.", "Aligned by the mean electrostatic potential, HSE06's valence-band top lies 0.81 eV below r²SCAN's, and its conduction-band bottom 0.46 eV above r²SCAN's, whose gap is 4.08 eV with the supercell's settings. Unless it is said below, a deep level stays put while those edges move, so its depth changes by that edge's shift.", "The formation energies and levels are from single points in our DFT code with r²SCAN, at the same k-point, on the structures that VASP relaxed: the perfect cell's and the defect's at charges of +4, +3, +2, +1 and 0, and also as the trapped hole distorts it. The elements' energies are our DFT code's too, as the chemical potentials are. The structures, the spins, the orbitals that decide which states count and the relaxation that follows a capture are VASP's. So are r²SCAN's own gap and band edges above.", "At a charge of 0, it has 5 O at 1.72 to 2.04 Å, where Nb had 5 O at 1.69 to 2.05 Å. At a charge of +2, it has 6 O at 1.95 to 2.06 Å, where Nb had 5 O at 1.69 to 2.05 Å, and 4 O atoms have moved 0.6 to 0.8 Å off their sites, and two O have formed a bond of 1.40 Å.", "These energies put the crystal 15 meV per atom above its competing phases of other formulas, which is within the functional's error, so it is taken as level with them, which narrows the chemical potentials' range or fixes them.", "The following capture's numbers are only for information, and aren't settled, since the energy of one of its two charges isn't. At a charge of +1 the defect can capture an electron from the conduction-band bottom, which frees 3.85 eV. The atoms then move, by 3.4 amu^½ Å in mass-weighted distance, and give 1.57 eV to phonons, so the emission peaks at 2.28 eV. Of that relaxation, 0.39 eV is the correction for the cell's size, mostly for the ions' polarisation beyond it. The motion and its forces are only those within the cell. By the forces that set off that motion, the phonons' mean energy is 86 meV, and so the Huang–Rhys factor is 18. That makes the band 0.86 eV wide at half its height in the cold, and 0.90 eV at 300 K. The two states' parabolas cross 0.82 eV up, which is the classical barrier to capture without light. Any error in HSE06's gap passes into these energies. This capture is at the level (+1/0), 1.49 eV above the valence-band top and 3.85 eV below the conduction-band bottom. That isn't among the levels above, since the state at a charge of +1 misses being stable by 0.04 eV where it comes nearest. In that state the hole traps itself. 70% of its orbital is on one O, with 11% on one Ta and 10% on another O nearby. The first O's bond to Ta, of 1.72 Å, lengthens by 0.15 Å.", "At a charge of +4 and +2 at least one starting structure didn't settle, or rearranged the whole cell, and is left out. Where Ta has a partly filled d or f shell, its levels are less sure, since r²SCAN misplaces such a shell.", "These further numbers aren't settled. A state at a charge of +3 isn't counted, since this method can't put a further, loosely held hole on the same footing as the trapped first one. If it is counted, then by r²SCAN's own states, at +4, +3, +2, +1 and 0, without the trapped one, (+3/+2) lies 1.31 eV above the valence-band top.", "At a charge of +2, but for the move of the valence-band top to HSE06's, holes are bound hardly more deeply than in the perfect crystal, if at all, and may lie on the host. So that charge isn't counted. Whether a charge more positive than 0 is stable isn't known, since that turns on an energy that this method can't give.", "These numbers aren't settled, and are only for information. With the Fermi level at the valence-band top, the formation energy came out at −2.85 eV at a charge of +2 and −1.27 eV at +1. Counted from the valence-band top, the runs put the level (+2/0) at 1.53 eV.", "The remaining notes are on the crystal's structure and ground state.", "The crystal's relaxation began in space group P1 with 42 atoms in the primitive cell, and ended within 0.03 Å of the higher symmetry of space group P2_1."]}, "run_times": {"this_property": ["Our DFT code, r²SCAN single point, 2 runs (42 atoms): 22 s (18 k-points) and 73 s (72 k-points) on 16 vCPUs (Intel Xeon).", "Our DFT code, HSE06 single point with band energies (42 atoms, 12 k-points, bands at 1 k-point): 7.6 min on 16 vCPUs (Intel Xeon).", "Our DFT code, r²SCAN single point with band energies (42 atoms, 45 k-points, bands at 4 k-points): 46 s on 16 vCPUs (Intel Xeon).", "Our DFT code, r²SCAN DFPT Γ-point phonons, permittivity and Born charges with their ground state (42 atoms, 18 k-points, further k-points of its own for the field's response): 4.5 min on 16 vCPUs (AMD EPYC).", "pydefect, finite-size charge corrections, 32 runs: 1 to 6 s each on 4 vCPUs, summing to 93 s.", "Our DFT code, r²SCAN single point, 7 runs (84 atoms, 1 k-point): from 29 s to 97 s (spin-polarised, charged cell) on 4 vCPUs (Intel Xeon), summing to 7.5 min.", "Our DFT code, r²SCAN single point with band energies (42 atoms, 45 k-points, bands at 12 k-points): 2.5 min on 4 vCPUs (Intel Xeon).", "Its runs, timed or not, include those on the perfect crystal, and any on an element, but not those behind its hull of competing phases."]}}